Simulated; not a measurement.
{"formula": "Tl2S", "space_group": "R3", "property": "relaxed structure and ground state", "method": {"name": "LDA", "program": "dft", "in_general": "The crystal is relaxed with density functional theory in a plane-wave PAW code, using LDA, the local density approximation, with spin. DFT starts from a learned potential's guess (PET-MAD or PET-OMat) where that lies near the starting structure, and from the starting structure too where the guess goes far. A few collinear magnetic orders are tried wherever a moment survives, and the relaxation keeps the starting symmetry unless such an order lowers it. All this is at 0 K, for perfectly ordered crystals, without zero-point energy, spin–orbit coupling, a Hubbard U or long-range dispersion forces.", "caveats": ["Spin–orbit coupling, which is left out, may narrow or close this gap. In our tests on 202 insulators with thallium, pooled over methods from PBE and r²SCAN to hybrids and G₀W₀, it took 0.15 eV off the gap in the median, and up to 1.0.", "Its PAW files were made for PBE, and in tests two programs' LDA formation energies typically differed by 0.01 eV per atom, and by 0.02 in oxides."]}, "structure": {"cell": {"a": 11.924, "c": 17.476}, "sites": [["Tl", "9b", 0.0727, 0.8746, 0], ["Tl", "9b", 0.0885, 0.5549, 0.977], ["Tl", "9b", 0.0921, 0.5672, 0.3081], ["Tl", "9b", 0.2003, 0.4212, 0.8531], ["Tl", "9b", 0.2005, 0.0742, 0.8307], ["Tl", "9b", 0.2012, 0.0806, 0.4952], ["S", "3a", 0, 0, 0.1187], ["S", "3a", 0, 0, 0.3789], ["S", "3a", 0, 0, 0.7153], ["S", "9b", 0.0019, 0.6564, 0.1021], ["S", "9b", 0.0114, 0.3444, 0.7268]], "relaxed_in": "LDA", "starting_structure": "a measured one from the Crystallography Open Database", "before_relaxation": {"space_group": "R3", "cell": {"a": 12.15, "c": 18.19}, "sites": [["Tl", "9b", 0.0773, 0.8743, 0], ["Tl", "9b", 0.0935, 0.562, 0.9812], ["Tl", "9b", 0.0948, 0.5679, 0.3122], ["Tl", "9b", 0.1986, 0.426, 0.8494], ["Tl", "9b", 0.2045, 0.0791, 0.8298], ["Tl", "9b", 0.2066, 0.0821, 0.496], ["S", "3a", 0, 0, 0.1146], ["S", "3a", 0, 0, 0.3859], ["S", "3a", 0, 0, 0.7187], ["S", "9b", 0.0025, 0.663, 0.105], ["S", "9b", 0.0099, 0.3425, 0.7248]]}}, "values": {"volume_Å3_per_atom": 26.57, "density_g_per_cm3": 9.18, "formation_energy_eV_per_atom": -0.304, "band_gap_eV": 0.72, "least_direct_gap_eV": 0.85, "magnetic_order": "none"}, "measured": ["Measured at an unlisted temperature: a = 12.150 Å and c = 18.190 Å (Giester et al., Journal of Solid State Chemistry, 2002; COD 9012277). The relaxed volume is 7.5% smaller. In the measured cell, the relaxed fractional coordinates put every atom within 0.12 Å of its measured place."], "notes_on_the_results": {"notes": ["Relaxed Tl₂S: space group R3, 27 atoms in the primitive cell, 26.57 Å³ per atom, 9.18 g/cm³", "Neighbours: Tl1 and Tl5 have 3 S at 2.78 to 2.93 Å and 6 Tl at 3.41 to 3.63 Å. Tl2 and Tl4 have 3 S at 2.80 to 2.95 Å and 4 Tl at 3.33 to 3.48 Å. Tl3 has 3 S (1 at 2.82, 1 at 2.84 and 1 at 3.00 Å) and 5 Tl at 3.41 to 3.47 Å. Tl6 has 3 S (1 at 2.79, 1 at 2.86 and 1 at 2.92 Å) and 5 Tl (1 at 3.44, 2 at 3.47 and 2 at 3.62 Å). S1, S2, S3, S4 and S5 have 6 Tl at 2.78 to 3.00 Å [STl₆ octahedron, angles 71 to 110°].", "DFT ends in this structure both from the starting structure and from a learned potential's guess.", "Formation energy: −0.304 eV per atom, from hcp Tl (space group P6_3/mmc) and orthorhombic S₈ (space group Fddd).", "Magnetism: no moments survive from a start with parallel spins.", "Band gap (LDA): 0.72 eV, indirect, from a point near k = (0.07, 0.03, 0) to a point near k = (0.57, −0.14, 0.4). The least direct gap is 0.85 eV, at a point near k = (0.2, 0.13, 0.38). Spin–orbit coupling, which is left out, may narrow or close this gap. In our tests on 202 insulators with thallium, pooled over methods from PBE and r²SCAN to hybrids and G₀W₀, it took 0.15 eV off the gap in the median, and up to 1.0. Here k is in the reciprocal axes of the conventional cell."]}, "run_times": {"this_calculation": ["The learned potential PET-MAD, first guess at the structure, which DFT may not use (27 atoms): 13 s on 4 vCPUs (AMD EPYC).", "LDA single point, 2 runs (27 atoms, 3×3×3 k-mesh, spin-polarised): 9 to 11 s each on 16 vCPUs (AMD EPYC).", "LDA single point (27 atoms, 4×4×4 k-mesh): 45 s on 4 vCPUs (AMD EPYC).", "LDA relaxation, 2 runs (27 atoms): 12 s (3×3×3 k-mesh, 5 steps) and 55 s (32 k-points, 8 steps) on 16 vCPUs (AMD EPYC).", "LDA single point with band energies, 3 runs (27 atoms, 50 k-points): from 17 s (bands at 33 k-points) to 37 s (bands at 52 k-points) on 16 vCPUs (AMD EPYC), summing to 74 s.", "Together these used 47 vCPU-minutes."]}}